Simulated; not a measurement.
{"formula": "La4YP5", "space_group": "I4/m", "property": "electric field gradients and quadrupole couplings", "method": {"name": "r²SCAN+rVV10", "program": "dft", "known_error": "In our tests on 74 crystals, 83 quadrupole couplings of various elements lay typically 10% from the measured ones, and within 25% four times in five, though small ones can be far off."}, "notes": ["The gradients are for atoms at rest. Vzz is the tensor's principal value of largest size. A coupling is the size of eQVzz/h, for the isotope's tabulated quadrupole moment Q (Stone, IAEA, INDC(NDS)-0833, 2021). A site's number counts its element's sites in the structure's order."], "caution": "Some of these results are doubtful; see the notes after them.", "values": {"sites": {"La": {"Vzz_1e21_V_per_m2": 2.05, "asymmetry": 0.14, "Vzz_axis": "at right angles to c (towards a neighbouring P)", "isotope": "139La", "quadrupole_coupling_size_MHz": 10.2, "highest_NQR_line_MHz": 2.19}, "Y": {"Vzz_1e21_V_per_m2": 2.86, "asymmetry": 0.0}, "P1": {"Vzz_1e21_V_per_m2": 2.23, "asymmetry": 0.0}, "P2": {"Vzz_1e21_V_per_m2": 0.83, "asymmetry": 0.06}}}, "structure": {"cell": {"a": 9.446, "c": 5.986}, "sites": [["La", "8h", 0.201, 0.4014, 0], ["Y", "2a", 0, 0, 0], ["P", "2b", 0, 0, 0.5], ["P", "8h", 0.0972, 0.7076, 0]], "relaxed_in": "r²SCAN+rVV10", "starting_structure": "a calculated one from the Alexandria database"}, "ground_state": {"method": "r²SCAN+rVV10", "program": "dft", "energy_above_hull_meV_per_atom": 20, "magnetic_order": "none"}, "notes_on_the_results": {"notes": ["Among the atoms of La, Vzz lies along 2 different directions.", "At Y, P1 and P2, a coarser mesh of k-points may change the gradient by up to a quarter, or by 0.04 × 10²¹ V/m² where it is small.", "The remaining notes are on the crystal's structure and ground state.", "The ground state's bands, in r²SCAN+rVV10, touch or overlap only slightly, and that functional can close a real gap."]}, "run_times": {"this_property": ["r²SCAN+rVV10 single point with electric field gradients, 2 runs (10 atoms): 13 s (768 k-points) and 18 s (1,440 k-points) on 16 vCPUs (AMD EPYC)."]}}